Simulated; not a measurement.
{"formula": "V6Cr5Ir", "space_group": "Immm", "property": "relaxed structure and formation energy", "method": {"name": "r²SCAN", "program": "dft", "known_error": "On magnetic metals in our tests, it missed measured formation enthalpies by 0.08 eV per atom and volumes by 2% on average. Its competing phases and elements may have used any of our builds. Put on one zero, their energies agreed within 0.13 meV per atom in nine of ten, but about one magnetic run in fifty ended in another state."}, "notes": ["A learned potential took the relaxation's first steps, and DFT finished it. No distortion of lower symmetry was looked for, except any that an order of spins or orbitals brings, so the crystal may be unstable against one.", "The values with spin–orbit coupling rest on a further run, with no atom moved and the spins started along c. All the others leave it out.", "The hull is built from a list of measured and predicted phases of these elements, in the same method. Most of those were relaxed by a learned potential and then loosely by DFT, which in a few left the potential's cell as it was.", "In our tests the cohesive energies of 22 transition metals missed by 0.4 eV per atom on average, and a compound carries its elements' errors in proportion.", "The states at the Fermi level are averaged over about 0.1 eV.", "A label such as V1 counts that element's sites, in the structure's order.", "The formation energy is relative to bcc V, antiferromagnetic bcc Cr and fcc Ir.", "Our list of phases has no other structure of this formula, so none was compared.", "r²SCAN puts the magnetic metals Cr, Fe and Co too low in energy beside many of their compounds, so one that has been made can seem unstable, most of all where that element is among its competing phases. In our tests, the formation energies of CoSb, Co₂P, Zr₂Co, HfCo₂, FeGe, FeSi and Cr₃Si lay about 0.1 to 0.2 eV per atom above measured ones, but those of Pt's alloys with Cr or Fe (CrPt₃, FePt, FePt₃ and Fe₃Pt) lay about as far below.", "r²SCAN can give a metal moments that are too large, or that the real one lacks, and can choose the wrong order."], "values": {"formation_energy_eV_per_atom": -0.167, "energy_above_hull_meV_per_atom": 34, "cohesive_energy_eV_per_atom": 4.55, "band_gap_eV": 0.0, "states_at_fermi_level_per_eV_per_atom": 0.59, "unenhanced_sommerfeld_coefficient_mJ_per_K2_per_mol_of_atoms": 1.38, "density_g_per_cm3": 8.15, "volume_Å3_per_atom": 12.86, "magnetic_order": "ferrimagnetic", "kind_of_order_is_decided_in_this_method": true, "net_moment_μB_per_formula_unit": 1.95, "formation_energy_with_spin_orbit_eV_per_atom": -0.169, "band_gap_with_spin_orbit_eV": 0.0, "states_at_fermi_level_with_spin_orbit_per_eV_per_atom": 0.58, "dimensions_of_bonding": 3, "is_polar": false, "nearest_neighbours_Å": {"V–Cr": 2.52, "V–Ir": 2.59}, "neighbours": {"V1": "6 Cr (2 at 2.53, 2 at 2.54 and 2 at 2.57 Å), 2 Ir at 2.59 Å and 6 V (1 at 2.87, 4 at 2.97 and 1 at 3.04 Å)", "V2": "7 Cr at 2.52 to 2.57 Å, 1 Ir at 2.59 Å and 6 V at 2.91 to 2.99 Å", "Cr1": "8 V (4 at 2.54 and 4 at 2.57 Å), 4 Cr at 2.95 Å and 2 Ir at 2.96 Å", "Cr2": "8 V (2 at 2.53, 2 at 2.54 and 4 at 2.55 Å) and 6 Cr (4 at 2.95 and 2 at 2.96 Å)", "Cr3": "8 V (2 at 2.52 and 6 at 2.57 Å), 2 Ir at 2.94 Å and 4 Cr (2 at 2.95 and 2 at 2.96 Å)", "Ir": "8 V at 2.59 Å and 6 Cr (4 at 2.94 and 2 at 2.96 Å)"}, "lowest_mixture_of_other_formulas": [{"formula": "V7Ir", "space_group": "I4/mmm", "share_of_atoms": 0.5, "formation_energy_eV_per_atom": -0.31, "structure_is_from": "Alexandria"}, {"formula": "Cr", "share_of_atoms": 0.417}, {"formula": "V3Ir", "space_group": "Pm-3n", "share_of_atoms": 0.083, "formation_energy_eV_per_atom": -0.563, "structure_is_from": "the Materials Project"}], "energy_above_that_mixture_meV_per_atom": 34}, "structure": {"cell": {"a": 4.184, "b": 5.913, "c": 12.477}, "sites": [["V", "4g", 0, 0.2429, 0], ["V", "8l", 0, 0.2532, 0.3309], ["Cr", "2b", 0, 0.5, 0.5], ["Cr", "4i", 0, 0, 0.1667], ["Cr", "4j", 0.5, 0, 0.3339], ["Ir", "2c", 0.5, 0.5, 0]], "relaxed_in": "r²SCAN", "before_relaxation": {"source": "a calculated one from the Alexandria database", "space_group": "Immm", "cell": {"a": 4.154, "b": 5.872, "c": 12.441}, "sites": [["V", "4g", 0, 0.2405, 0], ["V", "8l", 0, 0.2544, 0.3302], ["Cr", "2b", 0, 0.5, 0.5], ["Cr", "4i", 0, 0, 0.1671], ["Cr", "4j", 0.5, 0, 0.3339], ["Ir", "2c", 0.5, 0.5, 0]]}}, "run_times": {"relaxation_and_ground_state": ["The learned potential PET-OMat, first guess at the structure, which DFT may not use (12 atoms): 10 s on 4 vCPUs (AMD EPYC).", "r²SCAN single point, 2 runs (12 atoms, spin-polarised): 49 s (64 k-points) and 64 s (200 k-points, light settings) on 4 vCPUs (AMD EPYC).", "r²SCAN relaxation, 3 runs (spin-polarised): from 20 s (12 atoms, 243 k-points, 6 steps) to 47 s (24 atoms, 150 k-points, 7 steps) on 16 vCPUs (AMD EPYC), summing to 99 s.", "r²SCAN single point, 43 runs (12 atoms, light settings): from 9 s (192 k-points) to 42 s (192 k-points, spin-polarised) on 4 vCPUs, summing to 21 min.", "r²SCAN single point, 48 runs (spin-polarised): from 7 s (12 atoms, 192 k-points, light settings) to 51 s (24 atoms, 288 k-points) on 16 vCPUs (AMD EPYC), summing to 15 min.", "r²SCAN single point with band energies (12 atoms, 560 k-points, bands at 249 k-points, spin-polarised): 35 s on 16 vCPUs (AMD EPYC).", "r²SCAN single point with density of states (12 atoms, 135 k-points, 1,080-point k-mesh for the density of states, spin-polarised): 17 s on 16 vCPUs (AMD EPYC).", "r²SCAN+SOC single point with density of states (12 atoms, 135 k-points, 1,080-point k-mesh for the density of states): 54 s on 16 vCPUs (AMD EPYC).", "Together these used 6.4 vCPU-hours."]}}